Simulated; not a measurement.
{"formula": "Ca6Pb2N", "space_group": "Fm-3m", "property": "Bader charges", "method": {"name": "r²SCAN, with Bader's analysis of the density", "program": "our DFT code", "known_error": "In our tests on over 100 crystals, our DFT code's and VASP's mean charges of an element differed by 0.01 e in the median, and by about 0.3 e at most, in perchlorates, where our DFT code's match a calculation with all the electrons."}, "notes": ["A Bader charge is not an oxidation state: in a salt it's usually smaller, and in an alloy it also counts how the atoms share the space.", "Our own script averages the atoms' charges, and gives any maximum of the density on a bond between two like atoms of a non-metal or metalloid to those atoms.", "Electrons between the atoms, as in an electride, count as an atom's unless the density has a maximum there.", "The values leave out spin–orbit coupling.", "The remaining notes are on the crystal's structure and ground state.", "r²SCAN can give a metal moments that are too large, or that the real one lacks, and can choose the wrong order."], "structure": {"cell": {"a": 9.96}, "sites": [["Ca", "24e", 0.2378, 0, 0], ["Pb", "8c", 0.25, 0.25, 0.25], ["N", "4a", 0, 0, 0]], "relaxed_in": "r²SCAN", "starting_structure": "a calculated one from the Alexandria database"}, "values": {"mean_charges_e": {"Ca": 1.28, "Pb": -2.57, "N": -2.04}, "mean_basin_volumes_Å3": {"Ca": 16.5, "Pb": 60.1, "N": 18.9}, "electrons_outside_the_atoms_per_formula_unit": 0.51}, "ground_state": {"method": "r²SCAN", "program": "our DFT code", "energy_above_hull_meV_per_atom": 0, "magnetic_order": "ferromagnetic"}, "notes_on_the_results": {"notes": ["The density has maxima away from the nuclei, whose 0.51 electrons per formula unit belong to no atom.", "The basins leave out 4% of the cell, where the density is under 0.001 electrons per bohr³ or belongs to no atom."]}, "run_times": {"this_property": ["Our DFT code, r²SCAN single point with Bader charges (9 atoms, 7×7×7 k-mesh, spin-polarised): 42 s on 4 vCPUs (Intel Xeon)."]}}